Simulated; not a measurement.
{"formula": "Na2CaPbBr6", "space_group": "R3", "property": "band gap", "method": {"name": "HSE06, without phonons or spin–orbit coupling, but for the values that name the coupling", "program": "dft", "known_error": "In our tests on ten halides of Tl or Pb, HSE06 without spin–orbit coupling missed the measured gap by 0.3 eV on average, either way."}, "notes": ["HSE06's band edges were sought on its k-mesh, at points where the ground state's bands lie at or near their edges, and where its own levels pointed to a narrower gap. So a place that symmetry doesn't fix is usually taken from those bands, and is only rough.", "The change that spin–orbit coupling makes to the gap is from HSE06 made self-consistent with it.", "In our tests on five halides of Tl or Pb, HSE06's gap with the coupling was 0.4 to 1.0 eV narrower than the measured one.", "Coordinates of k are in the reciprocal axes of the conventional cell."], "structure": {"cell": {"a": 7.377, "c": 19.993}, "sites": [["Na", "3a", 0, 0, 0], ["Na", "3a", 0, 0, 0.496], ["Ca", "3a", 0, 0, 0.691], ["Pb", "3a", 0, 0, 0.1941], ["Br", "9b", 0.0136, 0.7048, 0.5966], ["Br", "9b", 0.0201, 0.3498, 0.7611]], "relaxed_in": "r²SCAN+rVV10", "starting_structure": "a calculated one from the Alexandria database"}, "values": {"band_gap_eV": 4.82, "gap_type": "indirect, but nearly direct", "valence_top_at": "near k = (0.26, −0.08, 0.12)", "conduction_bottom_at": "zone-boundary point k = (0, 0, 1.5)", "least_direct_gap_eV": 4.84, "least_direct_gap_at": "zone-boundary point k = (0, 0, 1.5)", "band_gap_with_spin_orbit_eV": 4.0, "gap_type_with_spin_orbit": "indirect", "least_direct_gap_with_spin_orbit_eV": 4.04}, "ground_state": {"method": "r²SCAN+rVV10", "program": "dft", "energy_above_hull_meV_per_atom": 23, "band_gap_eV": 4.29, "band_gap_with_spin_orbit_eV": 3.47, "magnetic_order": "none"}, "run_times": {"this_property": ["HSE06 single point with band energies, 2 runs (10 atoms, 16 k-points): 14 s (bands at 4 k-points) and 23 s (bands at 3 k-points) on 16 vCPUs.", "HSE06+SOC single point with band energies (10 atoms, 16 k-points, bands at 4 k-points): 3.6 min on 16 vCPUs (Intel Xeon).", "Together these used 67 vCPU-minutes."]}}